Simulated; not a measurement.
{"formula": "PbCO3", "space_group": "Pnma", "property": "elastic stiffness", "method": {"name": "r²SCAN, from the stresses under strains of about 1% with the atoms relaxed, at 0 K", "program": "dft", "known_error": "In our tests of r²SCAN on semiconductors and insulators without moments, the bulk modulus was typically 6% from the measured one (167 crystals), and the shear modulus 4%, mostly too high (57)."}, "notes": ["The constants are the independent ones, in Voigt's notation, with x along a and y in the plane of a and b.", "The first three moduli are a polycrystal's, as Hill's means of Reuss's and Voigt's bounds, and they give the sound speeds and the Debye temperature. The hydrostatic bulk modulus is a single crystal's, in the limit of zero pressure. The minimum conductivity is Cahill's estimate of what vibrations alone would carry in the same solid fully disordered, at high temperature, and isn't the crystal's.", "An elastically stable crystal can still have unstable vibrations.", "The values leave out spin–orbit coupling.", "The remaining notes are on the crystal's structure and ground state.", "The gap in r²SCAN is typically 20 to 30% too narrow, by our tests.", "With spin–orbit coupling a gap in r²SCAN is usually too narrow, so it needn't be nearer the real one than the gap without."], "values": {"bulk_modulus_GPa": 65.9, "shear_modulus_GPa": 22.9, "young_modulus_GPa": 61.5, "poisson_ratio": 0.34, "elastically_stable": true, "elastic_constants_GPa": {"C11": 67.4, "C12": 42.5, "C13": 51.1, "C22": 134, "C23": 70.5, "C33": 106, "C44": 24.2, "C55": 27.8, "C66": 19.1}, "density_g_per_cm3": 6.58, "hydrostatic_bulk_modulus_GPa": 61.3, "bulk_modulus_bounds_GPa": [61.3, 70.6], "shear_modulus_bounds_GPa": [22.0, 23.8], "universal_anisotropy_index": 0.56, "bulk_over_shear_modulus": 2.88, "young_moduli_along_x_y_z_GPa": [41.9, 85.5, 53.3], "linear_compressibilities_along_x_y_z_per_TPa": [11.6, 2.7, 2.07], "longitudinal_sound_speed_km_per_s": 3.83, "transverse_sound_speed_km_per_s": 1.86, "mean_sound_speed_km_per_s": 2.09, "debye_temperature_K": 262, "minimum_lattice_thermal_conductivity_W_per_m_K": 0.74}, "measured": ["The measured bulk modulus is 63 ± 3 GPa (quoted by Biedermann et al., High Pressure Research, 2017).", "Crystals usually soften as they warm, so a modulus that is measured at room temperature tends to lie below the true one at 0 K.", "Measured: density 6.6 g/cm³ (cerussite, average for mineral).", "Measured: density 6.61 g/cm³."], "structure": {"cell": {"a": 6.095, "b": 5.189, "c": 8.529}, "sites": [["Pb", "4c", 0.2459, 0.25, 0.0831], ["C", "4c", 0.0886, 0.25, 0.7397], ["O", "4c", 0.097, 0.25, 0.5887], ["O", "8d", 0.0906, 0.0351, 0.8154]], "relaxed_in": "r²SCAN", "starting_structure": "a measured one from the Crystallography Open Database"}, "ground_state": {"method": "r²SCAN", "program": "dft", "energy_above_hull_meV_per_atom": 0, "magnetic_order": "none"}, "run_times": {"this_property": ["r²SCAN relaxation in a fixed cell for the elastic constants, 7 runs (20 atoms, 72 k-points): from 7 s (1 step) to 26 s (7 steps) on 16 vCPUs (AMD EPYC), summing to 2.2 min."]}}